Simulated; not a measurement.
{"formula": "V2MoCr2", "space_group": "R-3m", "property": "Bader charges", "method": {"name": "r²SCAN, with Bader's analysis of the density", "program": "our DFT code", "known_error": "In our tests on over 100 crystals, our DFT code's and VASP's mean charges of an element differed by 0.01 e in the median, and by about 0.3 e at most, in perchlorates, where our DFT code's match a calculation with all the electrons."}, "notes": ["A Bader charge is not an oxidation state: in a salt it's usually smaller, and in an alloy it also counts how the atoms share the space.", "Our own script averages the atoms' charges, and gives any maximum of the density on a bond between two like atoms of a non-metal or metalloid to those atoms.", "Electrons between the atoms, as in an electride, count as an atom's unless the density has a maximum there.", "The remaining notes are on the crystal's structure and ground state.", "r²SCAN puts the magnetic metals Cr, Fe and Co too low in energy beside many of their compounds, so one that has been made can seem unstable, most of all where that element is among its competing phases."], "caution": "The crystal's structure or ground state is in some doubt; see the notes after the results.", "structure": {"cell": {"a": 4.197, "c": 12.72}, "sites": [["V", "6c", 0, 0, 0.2027], ["Mo", "3a", 0, 0, 0], ["Cr", "6c", 0, 0, 0.4031]], "relaxed_in": "r²SCAN", "starting_structure": "a calculated one from the Alexandria database"}, "values": {"mean_charges_e": {"V": 0.52, "Mo": -0.64, "Cr": -0.2}, "mean_basin_volumes_Å3": {"V": 11.0, "Mo": 17.2, "Cr": 12.7}}, "ground_state": {"method": "r²SCAN", "program": "our DFT code", "energy_above_hull_meV_per_atom": 103, "magnetic_order": "antiferromagnetic", "kind_of_order_is_decided_in_this_method": false}, "notes_on_the_results": {"notes": ["The remaining notes are on the crystal's structure and ground state.", "The magnetic order is undecided, since the lowest states are too close to rank with confidence. DFT often gives a metal weak moments that the real one lacks, so this one's may not be real."]}, "run_times": {"this_property": ["Our DFT code, r²SCAN single point with Bader charges (10 atoms, 800 k-points, spin-polarised): 25 s on 16 vCPUs (AMD EPYC)."]}}